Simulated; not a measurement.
{"property": "adsorption energy", "adsorbate": "F", "adsorbate_name": "fluorine atom", "adsorbate_formula": "F", "surface": "bare TiN(111), ending in Ti", "series": ["Adsorption of single atoms on bare TiN(111), ending in Ti, changing the element", "Adsorption of the radicals CH3, NH2, OH and F on bare TiN(111), ending in Ti, changing the element", "Adsorption of F on the bare close-packed faces of TiN, TaN and WC, changing the compound", "Adsorption of F on TiN(111), changing how the surface is ended"], "definition": "The energy of the slab with one adsorbate, less those of the relaxed clean slab and the free adsorbate, so that a negative one means binding. It has no zero-point, thermal or spin–orbit term.", "method": "Plane-wave PAW DFT, with a dipole correction and Gaussian smearing of 0.2 eV, extrapolated to none. r²SCAN+rVV10 relaxed the slabs at a cutoff of 570 eV with a shifted 2×2 mesh, and their energies are single points with a shifted 3×3 mesh. rev-vdW-DF2, vdW-DF2 and RPBE each relaxed the lowest structure and its references again, with no search of its own (so a looser form may be lower in it) and with the slab scaled to its own lattice, at 510 eV (570 for vdW-DF2). The free adsorbate is in a box, at Γ with 0.01 eV of smearing. The DFT code's cutoffs are the middle of a smooth edge, and its single points have its search for lower electronic states. Its runs with the adsorbate are spin-polarised, with a free moment.", "slab": "The slab was cut from the bulk crystal, with 7 atomic layers, of which 4 are Ti. The lowest 3 are held at the bulk's places. A held layer of O covers its back. Its cell has 48 Ti, 36 N and 12 O, and one adsorbate on one side, which is 1.08 per nm².", "search": "The learned potential PET-MAD with D3 and another learned potential proposed poses from 128 starts and 8 further moves. DFT took a few steps in 3 trials, and went on to relax 2. The search didn't look for reactions with the surface or for sites beneath it, which may lie lower. Starts were put in contact, so a barrier may lie between the gas and a structure here.", "known_errors": "Against 5 measured energies of small molecules on RuO₂, IrO₂ and TiN, r²SCAN+rVV10 failed our check. It missed them by 0.47 eV on average (41% of their mean), mostly binding too strongly. The other methods' errors in the energies were 31% in rev-vdW-DF2, 17% in vdW-DF2 and 36% in RPBE. None of those adsorbates had F. Against the RPA on its own structures, on Cu, Ru, Mo and TiN, r²SCAN+rVV10 bound molecules more strongly by 0.42 eV on average (44%, in 38 cases), and atoms and radicals by 0.45 eV (12%, in 17). rev-vdW-DF2 did so by 21% and 13%. In 70 random cases, two searches that were at least as thorough as this one differed by over 0.05 eV in five (by up to 1.2 eV, or about 50%), and in a sixth only one of them found a minimum with the molecule whole. So a lower structure is missed in a few per cent or more. In 25 cases, 1.3 to 2 times the area moved the energy by 0.02 eV on average (1%), and 0.19 at most. On ten metallic faces two more held layers moved CO's and O's energies by 0.06 eV on average (2%), and by 0.13 at most.", "notes": ["This slab's lowest state is magnetic in r²SCAN+rVV10, and more weakly so in RPBE, which wasn't checked against a measurement.", "That magnetism lowers the clean slab by 0.7 eV in r²SCAN+rVV10, which is probably much exaggerated."], "adsorption_energy_eV": {"r²SCAN+rVV10": -6.45, "rev-vdW-DF2": -6.57, "vdW-DF2": -6.46, "RPBE": -5.95}, "the_same_from_half_of_F2_eV": {"r²SCAN+rVV10": -5.59, "rev-vdW-DF2": -5.39, "vdW-DF2": -5.54, "RPBE": -4.96}, "in_r²SCAN+rVV10": {"geometry": {"about": "A bond here is a distance within 0.4 Å of the sum of two covalent radii, or 0.3 Å with H.", "binding": "It is bonded to 3 Ti of the surface, in a hollow with no atom of the next layer beneath it.", "bonds_to_the_surface": {"adsorbate F to surface Ti (which had 3 N among its neighbours)": {"ang": [2.12, 2.12, 2.13], "bond_index_ICOBI": [0.24, 0.24, 0.24]}}, "height_of_its_lowest_F_over_the_outermost_Ti_ang": 1.24, "largest_move_in_the_slab_but_for_H_ang": {"Ti": 0.02}, "shortest_distance_to_its_periodic_images_ang": 10.35}, "parts_of_the_energy_eV": {"straining_the_slab": 0.03, "joining_the_two_in_those_shapes": -6.48}, "rVV10's_term_within_the_whole_eV": -0.08, "bader_charges_e": {"net_on_the_adsorbate's_atoms": -0.83, "at_its_closest_bonds_before_and_after": {"surface Ti (which had 3 N among its neighbours)": [1.04, 1.25]}}, "work_function_clean_and_covered_eV": [4.57, 4.51], "d_band_centre_of_the_clean_site_from_the_fermi_level_eV": {"Ti": 1.07}, "moments_muB": {"free_adsorbate": 1.0, "clean_slab": 9.29, "slab_with_the_adsorbate": 7.87, "of_which_on_the_adsorbate_by_hirshfeld": 0.05, "sum_of_the_slab's_atoms'_sizes_clean_and_covered": [11.3, 9.4]}, "vibrations": {"about": "Harmonic and unscaled. The slab is fixed but for atoms bonded to the adsorbate (unless 6.5 or more times as heavy as their partner), so some modes are partly the slab's. The zero-point change is with all of it fixed. The adsorbed list has only modes with over 12% of their kinetic energy on the adsorbate. Modes against the surface are rough, and those under 100 cm⁻¹ aren't listed.", "adsorbed_per_cm": [410], "change_of_zero_point_energy_on_adsorption_eV": 0.05}, "other_relaxed_structures": [{"binding": "It is bonded to 3 Ti of the surface, in a hollow with an atom of the next layer beneath it.", "closest_bonds": ["adsorbate F to surface Ti (which had 3 N among its neighbours), 2.13 Å", "adsorbate F to surface Ti (which had 3 N among its neighbours), 2.13 Å"], "energy_from_the_same_zero_eV": -6.37}], "structure": {"about": "In Å, from the slab's nearest atom, with z along the outward normal.", "cell_ang": [[10.347, 0.0, 0.0], [-5.174, 8.961, 0.0], [0.0, 0.0, 25.0]], "adsorbate": ["F -0.87 1.50 1.22"], "nearest_atoms_of_the_slab": ["Ti 0.00 0.00 0.00", "Ti -2.60 1.51 0.00", "Ti 0.01 3.01 0.00", "N -1.73 0.01 -1.12", "N 0.85 1.50 -1.12", "N -1.73 2.99 -1.12", "Ti -0.87 1.50 -2.35", "Ti -2.60 -1.50 -0.03", "Ti 2.60 1.50 -0.02", "Ti -2.60 4.51 -0.02"]}}, "as_the_other_functionals_relaxed_it": {"rev-vdW-DF2": {"lattice_longer_by_percent": 0.1, "bond_from_its_F_to_Ti_ang": 2.14}, "vdW-DF2": {"lattice_longer_by_percent": 2.5, "bond_from_its_F_to_Ti_ang": 2.19}, "RPBE": {"lattice_longer_by_percent": 1.2, "bond_from_its_F_to_Ti_ang": 2.18}}, "orbital_levels_from_the_vacuum_eV": {"about": "An empty level within 1.2 eV of the vacuum is left out.", "r²SCAN+rVV10": {"free_adsorbate": {"highest_filled": -10.74, "lowest_empty": -8.07}}}, "runs_below": "They are those on the slab with its adsorbate, and any that ran out of memory. The references' had like inputs, and are left out with their warnings. The first steps were stopped after six on purpose, which the DFT code can call a failure.", "run_times": ["relaxations with a learned potential, and not DFT (97 atoms): 7 s on one shared H100.", "search for poses with the learned potential PET-MAD-S 1.6.0 and D3 (97 atoms): 445 s on 16 vCPUs (AMD EPYC).", "r²SCAN+rVV10 first steps from several poses in the DFT code (97 atoms): 1,574 s on 8 vCPUs (AMD EPYC).", "run in the DFT code that needed more memory: 2,551 s on 8 vCPUs (AMD EPYC).", "r²SCAN+rVV10 forces at displaced structures, for vibrations, in the DFT code (97 atoms): 3,622 s on 16 vCPUs (AMD EPYC).", "r²SCAN+rVV10 single point, 2 runs (97 atoms): 783 to 1,700 s each on 16 vCPUs (AMD EPYC).", "rev-vdW-DF2 relaxation (97 atoms): 282 s on 8 vCPUs (AMD EPYC).", "rev-vdW-DF2 single point (97 atoms): 476 s on 16 vCPUs (AMD EPYC).", "vdW-DF2 relaxation (97 atoms): 389 s on 8 vCPUs (AMD EPYC).", "vdW-DF2 single point (97 atoms): 601 s on 16 vCPUs (AMD EPYC).", "RPBE relaxation (97 atoms): 187 s on 8 vCPUs (AMD EPYC).", "RPBE single point (97 atoms): 415 s on 16 vCPUs (AMD EPYC)."]}